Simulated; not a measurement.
{"formula": "KPbYCl6", "space_group": "P-31c", "property": "electric field gradients and quadrupole couplings", "method": {"name": "r²SCAN+rVV10", "program": "dft", "known_error": "In our tests on 74 crystals, 83 quadrupole couplings of various elements lay typically 10% from the measured ones, and within 25% four times in five, though small ones can be far off."}, "notes": ["The gradients are for atoms at rest. Vzz is the tensor's principal value of largest size. A coupling is the size of eQVzz/h, for the isotope's tabulated quadrupole moment Q (Stone, IAEA, INDC(NDS)-0833, 2021).", "Spin–orbit coupling is left out, which can move the gradients at and beside Pb. In our tests it moved some heavy elements' by next to nothing, and Bi's in Bi₂Se₃ by over half.", "We haven't compared a gradient at Pb with measurement, so the known error doesn't cover it.", "The remaining notes are on the crystal's structure and ground state.", "The gap of a halide in r²SCAN+rVV10 is typically 25 to 35% too narrow, by our tests.", "With spin–orbit coupling a gap in r²SCAN+rVV10 is usually too narrow, so it needn't be nearer the real one than the gap without."], "structure": {"cell": {"a": 7.247, "c": 12.547}, "sites": [["K", "2b", 0, 0, 0], ["Pb", "2c", "1/3", "2/3", 0.25], ["Y", "2d", "2/3", "1/3", 0.25], ["Cl", "12i", 0.0256, 0.3758, 0.63]], "relaxed_in": "r²SCAN+rVV10", "starting_structure": "a calculated one from the Alexandria database"}, "values": {"sites": {"K": {"Vzz_1e21_V_per_m2": 0.44, "asymmetry": 0.0, "isotope": "39K", "quadrupole_coupling_size_MHz": 0.648, "highest_NQR_line_MHz": 0.324}, "Pb": {"Vzz_1e21_V_per_m2": 6.02, "asymmetry": 0.0}, "Y": {"Vzz_1e21_V_per_m2": 0.78, "asymmetry": 0.0}, "Cl": {"Vzz_1e21_V_per_m2": -4.69, "asymmetry": 0.48, "Vzz_axis": "at 85° to its shortest bond (to Y)", "isotope": "35Cl", "quadrupole_coupling_size_MHz": 9.26, "highest_NQR_line_MHz": 4.81}}}, "ground_state": {"method": "r²SCAN+rVV10", "program": "dft", "energy_above_hull_meV_per_atom": 44, "magnetic_order": "none"}, "notes_on_the_results": {"notes": ["By Löwdin's projections, Cl's p orbital along the axis of Vzz holds 1.91 electrons, and the two across it 1.81 each on average. These counts move charge from anions to cations, so they compare only between sites with like neighbours, and to about 0.03 electron. In our tests an imbalance of under 0.2 electron followed the gradient poorly."]}, "run_times": {"this_property": ["r²SCAN+rVV10 single point with electric field gradients (18 atoms, 75 k-points): 11 s on 16 vCPUs (Intel Xeon).", "r²SCAN+rVV10 single point (18 atoms, 75 k-points): 14 s on 16 vCPUs (Intel Xeon).", "Together these used 6.7 vCPU-minutes."]}}